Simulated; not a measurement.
{"formula": "PbTe", "space_group": "P6_3/mmc", "property": "refractive index and optical absorption", "method": {"name": "r²SCAN with spin–orbit coupling, by independent particles, with the shift that would give HSE06's gap without the coupling, and without excitons, local fields or phonons", "program": "dft", "known_error": "In our tests it missed 15 measured gaps of compounds of Tl, Pb or Bi by 0.4 eV on average, mostly too low, and eight refractive indices were 4% too high."}, "notes": ["Each transition is smeared by 0.1 eV, which limits how well an onset is placed.", "The remaining notes are on the crystal's structure and ground state.", "The ground state's two gaps alone don't show whether spin–orbit coupling has inverted the bands.", "Without spin–orbit coupling, the gap in r²SCAN+rVV10 of a compound of Pb, Bi or Po can be far wider than the real one, as it is in PbTe and Bi₂Te₃.", "With spin–orbit coupling a gap in r²SCAN+rVV10 is usually too narrow, unless the bands are inverted, so it needn't be nearer the real one than the gap without."], "structure": {"cell": {"a": 5.467, "c": 6.524}, "sites": [["Pb", "2c", "1/3", "2/3", 0.25], ["Te", "2d", "1/3", "2/3", 0.75]], "relaxed_in": "r²SCAN+rVV10", "starting_structure": "a calculated one from the Alexandria database"}, "values": {"refractive_index_at_long_wavelengths": 4.05, "electronic_permittivity": 16.4, "refractive_index_at_589_nm": 2.99, "refractive_index_at_589_nm_by_polarisation": {"across c": 3.19, "along c": 2.84}, "birefringence_at_long_wavelengths": 1.301, "birefringence_at_589_nm": 0.346, "abbe_number": null, "onset_of_direct_absorption_at_1_per_μm_eV": 0.63, "onset_above_band_gap_eV": 0.14, "onset_of_direct_absorption_at_10_per_μm_eV": 1.33, "direct_absorption_at_589_nm_per_μm": 57, "efficiency_of_an_ideal_solar_cell_0.5_μm_thick_by_direct_absorption_percent": 13.2}, "measured": ["Measured on PbTe (Fm-3m): electronic permittivity 33 (300 K).", "Measured on PbTe (cubic, Fm-3m): electronic permittivity 33.4 (300 K).", "Measured on PbTe (rock-salt, Fm-3m): electronic permittivity 32.6.", "Measured on PbTe (Fm-3m): refractive index 5.5 (at 10600 nm, 298 K).", "Measured on PbTe (Fm-3m): refractive index 5.5 (infrared).", "Measured on PbTe (Fm-3m): refractive index 5.63 (long-wavelength electronic limit).", "Measured on PbTe (Fm-3m): refractive index 5.48 (at 18520 nm).", "Measured on PbTe (Fm-3m): refractive index 5.7 (infrared).", "Measured on PbTe (rock salt, Fm-3m): refractive index 5.7 (300 K)."], "ground_state": {"method": "r²SCAN+rVV10", "program": "dft", "energy_above_hull_meV_per_atom": 171, "magnetic_order": "none"}, "notes_on_the_results": {"notes": ["Every transition is moved up by 0.15 eV, which without the coupling would make the least direct gap 1.52 eV, as in HSE06. The coupling narrows r²SCAN's least direct gap by 1.03 eV, to 0.34 eV, which the shift makes 0.49 eV. The band gap is taken as 0.49 eV too, since the change in r²SCAN's would leave the one in HSE06 at 0.52 eV, above that direct gap.", "Some polarisation reaches 1 per μm at 0.57 eV, and at 0.72 eV all of them do, a spread of 0.15 eV. By axis, it is first reached at 0.57 eV across c and 0.72 eV along c.", "Up to 7 eV, the mean ε₂, smoothed by 0.1 eV, has peaks of 24 at 1.8 eV, 16 at 3.5 eV and 3.9 at 6.4 eV.", "Light of 589 nm lies above the direct gap, so the index there is the real part of a complex one, which we haven't tested and which can change fast with the wavelength. The mean index doesn't rise from 656 nm to 486, where it is 3.91 and 2.88, so it has no Abbe number.", "Sunlight (AM1.5G) offers 66.8 mA/cm² above the band gap of 0.49 eV, of which a film 500 nm thick on a mirror, with no reflection at its front, absorbs 62.2. With only the radiative loss of a perfect absorber with that gap, a film's efficiency would be 13.2%.", "Without the coupling, by the same functional and shift, absorption would reach 1 per μm at 1.52 eV, which is at its band gap of 1.52 eV; the spread between polarisations would be 0.40 eV; at 589 nm the absorption would be 43 per μm and the index 5.45; a film's efficiency would be 31.1%.", "The remaining notes are on the crystal's structure and ground state.", "The crystal lies 171 meV per atom above another structure of this formula, a measured one (COD 9011358) in space group Fm-3m."]}, "run_times": {"this_property": ["r²SCAN single point, 2 runs (4 atoms): 3 s (100 k-points) and 5 s (294 k-points) on 4 vCPUs (AMD EPYC).", "r²SCAN single point with band energies, 4 runs (4 atoms, 100 k-points): from 3 s (bands at 12 k-points) to 6 s (bands at 60 k-points) on 4 vCPUs (AMD EPYC), summing to 17 s.", "HSE06 single point with band energies (4 atoms, 100 k-points, bands at 9 k-points): 10 s on 16 vCPUs (AMD EPYC).", "r²SCAN+SOC single point with band energies (4 atoms, 100 k-points, with a search for the band edges over many further k-points): 3 s on 16 vCPUs (AMD EPYC).", "r²SCAN+SOC single point with independent-particle optics (4 atoms, 180 k-points, 22,500-point k-mesh for the optics, 118 bands): 5.7 min on 16 vCPUs (Intel Xeon).", "r²SCAN single point with independent-particle optics (4 atoms, 180 k-points, 22,500-point k-mesh for the optics, 59 bands): 22 s on 16 vCPUs (AMD EPYC).", "r²SCAN single point with independent-particle optics (4 atoms, 5×5×5 k-mesh, 59 bands, k·p interpolation between the k-points): 16 s on 4 vCPUs (AMD EPYC).", "Together these used 1.7 vCPU-hours."]}}